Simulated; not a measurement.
{"fragment": "H2O", "formula": "H2O", "covered_by": "O*, 9 in the cell, or 7.3 a nm²", "face": "tetragonal MoSi₂(112)", "about": "Part of a network of reactions for the thermal atomic layer deposition of MoSi2 on itself. The slab was cut from the crystal at rev-vdW-DF2's lattice (a = 3.215, c = 7.867 Å), and is 8.3 Å thick, with its lowest 57% of atoms held and Si outermost. In rev-vdW-DF2 it had the lowest surface energy of 19 endings of 9 low-index faces that aren't polar, each in its smallest cell, at chemical potentials midway between those of the film's equilibria with its two neighbouring solids. In rev-vdW-DF2's tests of this slab with Cl, CO and an adatom, a finer k-mesh than the energies' moved an energy of adsorption by up to 0.02 eV (1.8%), a wider cell (where the site was the same) by 0.03 eV (2.3%), and more held layers by 0.09 eV (7.4%), where the percentages are of those energies' mean size. Its outer atoms shift off their symmetric places, in patterns that lie within 0.02 eV a cell of one another. The film is taken to be this form of the crystal, though it may grow in another, or be amorphous.", "method": "Plane-wave PAW DFT in our DFT code. rev-vdW-DF2 made the structures and vibrations, from starts that learned potentials proposed, and r²SCAN+rVV10, optB88-vdW and RPBE are single points on those structures. optB88-vdW is close kin to rev-vdW-DF2, so their agreement shows little. RPBE has no dispersion, so it binds large fragments too weakly, to the slab and to each other. A star marks what is adsorbed. Energies are electronic, with no zero-point energy unless they say so. PET-MAD ran with D3 dispersion. The slab is Mo24Si60, with its lowest 48 atoms held, in a cell of 1.24 nm² by 25 Å, with a dipole correction. Its k-mesh is 2×2 shifted for structures and 3×3 for energies, which are extrapolated from a Gaussian smearing of 0.2 eV. Each energy had a search for lower electronic states. rev-vdW-DF2's also tested for a magnet, and the other methods have spin only where it found one. In a bond or a structure the slab's atoms are marked (s) and the layer's (l), and z is from the slab's highest atom under the layer alone. Atoms count as bonded within 1.22 times the sum of their covalent radii plus 0.1 Å, and hollows of different stacking aren't told apart. Wavenumbers are with the slab held still, so by the reduced mass the stretch of a bond to one of its atoms is too low, by up to about half where that atom is much the lighter. The layer is held still too, so the stretch of a heavy atom's bond to one of its light atoms can be several times too low. The layer's copies are spectators, and whatever the equation names is added to them. Every structure has that same count, which stay whole on the slab but are arranged anew, and its energy is taken against the layer alone, as its own search arranged it, which needn't be the lowest way. What is added can squeeze the spectators into the rest of a small cell, which can cost more than on a wide face at this coverage. Only a metal atom that is added, bare or in a complex, may bond to spectators, and not if one of its ligands is their like. Any other bond to one counts as another species, and so as another step. Whether such a layer would form, or last at a process's temperature, isn't tested here.", "the_layer_alone_in_rev-vdW-DF2": {"copies_by_their_bonds": {"O to 1 Mo and 2 Si": 5, "O to 2 Si": 4}, "it_rebuilds_the_face": "It moves atoms of the slab by up to about 1.4 Å."}, "known_errors": ["Against 9 binding energies of H, O and small molecules on Ru, Rh and Ir, derived from measurements, the mean absolute error was 0.33 eV (29% of the mean size) in rev-vdW-DF2, 0.49 (43%) in r²SCAN+rVV10, 0.33 (29%) in optB88-vdW and 0.29 (25%) in RPBE. In rev-vdW-DF2, all of them were too strong. RPBE's error is mostly that of NH₃ and two alkanes, which it binds too weakly or not at all. In rev-vdW-DF2, 7 differences between them of over 0.2 eV (0.61 on average) were 25% off, and 100% had the right sign. So rev-vdW-DF2 missed our pass mark (0.2 eV and 25%, with differences under 50% off and 85% right in sign). Trends between faces are barely tested. No measured case had a halogen, a precursor or a large ligand, or was on Mo or a compound.", "That check is of clean faces. Among spectators only two values were checked, water's binding among O on Ru and CO's barrier to burning among O on Rh (with 0.44 of a layer, against the measured 0.5), and the mean absolute error was 0.18 eV (20% of the mean size) in rev-vdW-DF2, 0.33 (37%) in r²SCAN+rVV10, 0.18 (21%) in optB88-vdW and 0.27 (30%) in RPBE. These are too few for a pass.", "A lower arrangement may exist. A fragment that is no step's reactant has seldom had such a start.", "Of 161 random states and tops on covered faces, a search twice as long from another seed found one lower by over 0.1 eV for 29 (18%), by 1.12 eV at most, and only a higher one for 25. It found one for 1 of the 2 that had none.", "In 14 random cases with no spin in the narrower cells, VASP's r²SCAN+rVV10 gave the saddles' heights over their two ends within 0.008 eV of this program's on average (1.0% of their mean size), and 0.04 eV at worst."], "search": "The learned potential PET-MAD relaxed 68 starts, and then 64 changes to the lowest. Some were set aside, as it bonded to a spectator (11 starts). Another learned potential relaxed the lowest again. DFT relaxed 3 of the proposed structures.", "reaction": "H2O(g) → H2O*", "its_energy_eV": {"covered": {"rev-vdW-DF2": -0.78, "r²SCAN+rVV10": -0.86, "optB88-vdW": -0.76, "RPBE": -0.32, "range": "0.54 eV, 79% of their mean size (0.10 eV without RPBE)", "signs": "agree"}, "clean": {"rev-vdW-DF2": -0.44, "r²SCAN+rVV10": -0.56, "optB88-vdW": -0.42, "RPBE": -0.13}}, "rise_from_the_clean_face_eV": {"rev-vdW-DF2": -0.34, "r²SCAN+rVV10": -0.3, "optB88-vdW": -0.34, "RPBE": -0.19, "range": "0.15 eV, 51% of their mean size (0.04 eV without RPBE)", "signs": "agree"}, "in_rev-vdW-DF2": {"bonded": "O to 1 Si", "bonded_on_the_clean_face": "O to 1 Si", "bonds_to_the_slab_Å": {"O1–Si(s)": [1.91]}, "own_bonds_Å": {"O1–H2": 1.06, "O1–H3": 0.98}, "bader_charge_e": -0.04, "bader_charges_e": {"O1": -1.26, "H2": 0.64, "H3": 0.59}, "work_function_eV": {"the_layer_alone": 5.0, "with_it": 4.4}, "to_the_nearest_spectators_Å": ["H2–O(l) 1.52", "O1–O(l) 2.71", "H2–O(l) 2.84"], "structure_Å": "O1 0.00 0.00 1.30; H2 -0.38 0.99 1.30; H3 0.80 -0.02 1.86; Si(s) 0.25 -0.57 -0.50; O(l) -0.89 2.39 1.00; O(l) 0.25 -2.28 -0.15; O(l) 1.66 2.39 -0.08"}, "notes_on_the_results": {"doubts": ["H2O*, with the layer, moves an atom of the slab by about 1.44 Å, so it doesn't simply lie on the face as that was cut."]}, "run_times": ["a search for a fragment's layers with the learned potential PET-MAD (105 atoms): 2,355 s on 16 vCPUs (AMD EPYC).", "anneals by molecular dynamics, and relaxations with a learned potential, and not DFT (93 atoms): 99 s on one shared H100.", "relaxations with a learned potential, and not DFT, 2 runs (93 to 96 atoms): 1 s each on one shared H100.", "rev-vdW-DF2 relaxation of a slab in our DFT code, 8 runs (93 to 96 atoms): 51 to 195 s each on 16 vCPUs (AMD EPYC).", "rev-vdW-DF2 single point on a slab in our DFT code, with a search for lower electronic states, 5 runs (93 to 96 atoms): 22 to 444 s each on 16 vCPUs (AMD EPYC, Intel Xeon).", "a search for a fragment's poses with the learned potential PET-MAD (87 atoms): 228 s on 16 vCPUs (AMD EPYC).", "a search for a fragment's poses among spectators with the learned potential PET-MAD (96 atoms): 1,057 s on 16 vCPUs (Intel Xeon).", "r²SCAN+rVV10 single point on a slab in our DFT code, with a search for lower electronic states, 3 runs (93 to 96 atoms): 118 to 254 s each on 16 vCPUs (AMD EPYC, Intel Xeon).", "optB88-vdW single point on a slab in our DFT code, with a search for lower electronic states, 3 runs (93 to 96 atoms): 36 to 62 s each on 16 vCPUs (AMD EPYC, Intel Xeon).", "RPBE single point on a slab in our DFT code, with a search for lower electronic states, 3 runs (93 to 96 atoms): 25 to 27 s each on 16 vCPUs (AMD EPYC).", "rev-vdW-DF2 force constants of an adsorbate by finite differences in our DFT code (96 atoms): 235 s on 16 vCPUs (AMD EPYC)."]}